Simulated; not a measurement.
{"formula": "SrAl2Sn2", "space_group": "I4/mmm", "property": "electric field gradients and quadrupole couplings", "method": {"name": "r²SCAN", "program": "dft", "known_error": "In our tests on 74 crystals, 83 quadrupole couplings of various elements lay typically 10% from the measured ones, and within 25% four times in five, though small ones can be far off."}, "notes": ["The gradients are for atoms at rest. Vzz is the tensor's principal value of largest size. A coupling is the size of eQVzz/h, for the isotope's tabulated quadrupole moment Q (Stone, IAEA, INDC(NDS)-0833, 2021).", "Spin–orbit coupling is left out, which can move the gradients at and beside Sn. In our tests it moved some heavy elements' by next to nothing, and Bi's in Bi₂Se₃ by over half."], "caution": "Some of these results are doubtful; see the notes after them.", "values": {"sites": {"Sr": {"Vzz_1e21_V_per_m2": 0.9, "asymmetry": 0.0, "isotope": "87Sr", "quadrupole_coupling_size_MHz": 6.62, "highest_NQR_line_MHz": 1.1}, "Al": {"Vzz_1e21_V_per_m2": 0.07, "asymmetry": 0.0, "Vzz_axis": "along c", "isotope": "27Al", "quadrupole_coupling_size_MHz": 0.263, "highest_NQR_line_MHz": 0.079}, "Sn": {"Vzz_1e21_V_per_m2": 6.13, "asymmetry": 0.0}}}, "structure": {"cell": {"a": 4.385, "c": 13.998}, "sites": [["Sr", "2a", 0, 0, 0], ["Al", "4d", 0, 0.5, 0.25], ["Sn", "4e", 0, 0, 0.3731]], "relaxed_in": "r²SCAN", "starting_structure": "a guess, made by putting other elements into a known structure and scaling its cell"}, "ground_state": {"method": "r²SCAN", "program": "dft", "energy_above_hull_meV_per_atom": 119, "magnetic_order": "none"}, "notes_on_the_results": {"notes": ["By Löwdin's projections, Al's p orbital along the axis of Vzz holds 0.67 electrons, and the two across it 0.63 each on average. These counts move charge from anions to cations, so they compare only between sites with like neighbours, and to about 0.03 electron. In our tests an imbalance of under 0.2 electron followed the gradient poorly.", "At Sr and Sn, a coarser mesh of k-points may change the gradient by up to a quarter, or by 0.04 × 10²¹ V/m² where it is small.", "The remaining notes are on the crystal's structure and ground state.", "Another structure of this formula, one built by analogy with a form of SrAl₂Ge₂, in space group P-3m1, lies 73 meV per atom below the crystal."]}, "run_times": {"this_property": ["r²SCAN single point with electric field gradients, 2 runs (5 atoms): 14 s (1,600 k-points) and 19 s (3,087 k-points) on 4 vCPUs (AMD EPYC).", "r²SCAN single point (5 atoms, 800 k-points): 12 s on 4 vCPUs (AMD EPYC).", "Together these used 3.0 vCPU-minutes."]}}